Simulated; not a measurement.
{"formula": "Sr2CoAuN", "space_group": "P4/mmm", "property": "plasma frequency and Fermi velocity", "method": {"name": "r²SCAN", "program": "The DFT code and BoltzTraP2 26.3.1", "known_error": "In our tests on 28 metals, its plasma frequencies missed the measured ones by 13% in the median and were mostly too high, most of all in the magnets Fe and FeSn, at 1.7 and 2.6 times the measured."}, "notes": ["BoltzTraP2 interpolated the bands from 630 irreducible k-points. The sums over the Fermi surface are at 300 K, without spin–orbit coupling. The plasma frequency is Drude's, unscreened. All electrons are taken to have one mean free path λ, which isn't calculated. Correlations that make electrons heavier are left out.", "These are the figures of the magnetic order that is given, and can change much with that order.", "The remaining notes are on the crystal's structure and ground state.", "r²SCAN can give a metal moments that are too large, or that the real one lacks, and can choose the wrong order."], "structure": {"cell": {"a": 5.404, "c": 3.571}, "sites": [["Sr", "2e", 0, 0.5, 0.5], ["Co", "1a", 0, 0, 0], ["Au", "1c", 0.5, 0.5, 0], ["N", "1b", 0, 0, 0.5]], "relaxed_in": "r²SCAN", "starting_structure": "a calculated one from the Open Quantum Materials Database"}, "values": {"plasma_frequency_eV": 3.55, "rms_fermi_velocity_1e5_m_per_s": 4.87, "resistivity_times_mean_free_path_1e-16_ohm_m2": 20.1}, "ground_state": {"method": "r²SCAN", "program": "dft", "energy_above_hull_meV_per_atom": 35, "magnetic_order": "antiferromagnetic"}, "notes_on_the_results": {"notes": ["On their own k-mesh, these sums have 0.42 states per eV and atom at the Fermi level.", "The resistivity times λ is 18.5 × 10⁻¹⁶ Ω m² in the ab plane and 24.1 along c, with a harmonic mean of 20.1."]}, "run_times": {"this_property": ["r²SCAN single point with band energies, 7 runs (10 atoms, 512 k-points, spin-polarised): from 12 s (bands at 48 k-points) to 45 s (bands at 320 k-points) on 16 vCPUs (AMD EPYC), summing to 3.5 min.", "BoltzTraP2, band interpolation and Boltzmann transport, 4 runs (10 atoms, 10 bands): from 6 s (48 irreducible k-points) to 7 s (630 irreducible k-points) on 4 vCPUs (Intel Xeon), summing to 25 s.", "Together these used 58 vCPU-minutes."]}}